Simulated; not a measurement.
{"formula": "MoNi12Cu3", "space_group": "P4/mmm", "property": "relaxed structure and formation energy", "method": {"name": "r²SCAN", "program": "dft", "known_error": "On magnetic metals in our tests, it missed measured formation enthalpies by 0.08 eV per atom and volumes by 2% on average. Its competing phases and elements may have used any of our builds. Put on one zero, their energies agreed within 0.13 meV per atom in nine of ten, but about one magnetic run in fifty ended in another state."}, "notes": ["A learned potential took the relaxation's first steps, and DFT finished it. No distortion of lower symmetry was looked for, except any that an order of spins or orbitals brings, so the crystal may be unstable against one.", "The hull is built from a list of measured and predicted phases of these elements, in the same method. Most of those were relaxed by a learned potential and then loosely by DFT, which in a few left the potential's cell as it was.", "In our tests the cohesive energies of 22 transition metals missed by 0.4 eV per atom on average, and a compound carries its elements' errors in proportion.", "The states at the Fermi level are averaged over about 0.1 eV.", "A label such as Ni1 counts that element's sites, in the structure's order.", "The formation energy is relative to bcc Mo, ferromagnetic fcc Ni and fcc Cu.", "Our list of phases has no other structure of this formula, so none was compared.", "r²SCAN can give a metal moments that are too large, or that the real one lacks, and can choose the wrong order."], "caution": "Some of these results are doubtful; see the notes after them.", "structure": {"cell": {"a": 3.529, "c": 14.038}, "sites": [["Mo", "1a", 0, 0, 0], ["Ni", "1c", 0.5, 0.5, 0], ["Ni", "1d", 0.5, 0.5, 0.5], ["Ni", "2h", 0.5, 0.5, 0.2531], ["Ni", "4i", 0, 0.5, 0.1278], ["Ni", "4i", 0, 0.5, 0.3766], ["Cu", "1b", 0, 0, 0.5], ["Cu", "2g", 0, 0, 0.2542]], "relaxed_in": "r²SCAN", "before_relaxation": {"source": "a calculated one from the Alexandria database", "space_group": "P4/mmm", "cell": {"a": 3.572, "c": 14.187}, "sites": [["Mo", "1a", 0, 0, 0], ["Ni", "1c", 0.5, 0.5, 0], ["Ni", "1d", 0.5, 0.5, 0.5], ["Ni", "2h", 0.5, 0.5, 0.2528], ["Ni", "4i", 0, 0.5, 0.1269], ["Ni", "4i", 0, 0.5, 0.3765], ["Cu", "1b", 0, 0, 0.5], ["Cu", "2g", 0, 0, 0.2538]]}}, "values": {"formation_energy_eV_per_atom": 0.03, "energy_above_hull_meV_per_atom": 44, "cohesive_energy_eV_per_atom": 4.54, "band_gap_eV": 0.0, "states_at_fermi_level_per_eV_per_atom": 0.79, "unenhanced_sommerfeld_coefficient_mJ_per_K2_per_mol_of_atoms": 1.86, "density_g_per_cm3": 9.41, "volume_Å3_per_atom": 10.93, "magnetic_order": "antiferromagnetic", "kind_of_order_is_decided_in_this_method": false, "net_moment_μB_per_formula_unit": 0.0, "dimensions_of_bonding": 3, "is_polar": false, "nearest_neighbours_Å": {"Ni–Cu": 2.46, "Ni–Ni": 2.47, "Mo–Ni": 2.5}, "neighbours": {"Mo": "12 Ni (4 at 2.50 and 8 at 2.52 Å) [cuboctahedron]", "Ni1": "4 Mo at 2.50 Å and 8 Ni at 2.52 Å [cuboctahedron]", "Ni2 and Ni3": "8 Ni at 2.47 to 2.49 Å and 4 Cu at 2.50 Å [cuboctahedron]", "Ni4": "8 Ni (2 at 2.49, 4 at 2.50 and 2 at 2.52 Å), 2 Cu at 2.50 Å and 2 Mo at 2.52 Å [cuboctahedron]", "Ni5": "4 Cu (2 at 2.46 and 2 at 2.47 Å) and 8 Ni (4 at 2.47 and 4 at 2.50 Å) [cuboctahedron]", "Cu1 and Cu2": "12 Ni at 2.46 to 2.50 Å [cuboctahedron]"}, "shortest_distances_of_other_pairs_Å": {"Cu–Cu": 3.45, "Mo–Mo": 3.53, "Mo–Cu": 3.57}, "lowest_mixture_of_other_formulas": [{"formula": "Ni", "share_of_atoms": 0.562}, {"formula": "MoNi3", "space_group": "Pmmn", "share_of_atoms": 0.25, "formation_energy_eV_per_atom": -0.054, "structure_is_from": "the Materials Project"}, {"formula": "Cu", "share_of_atoms": 0.188}], "energy_above_that_mixture_meV_per_atom": 44}, "notes_on_the_results": {"notes": ["The magnetic order is undecided, since the lowest states are too close to rank with confidence."]}, "run_times": {"relaxation_and_ground_state": ["The learned potential PET-OMat, first guess at the structure, which DFT may not use (16 atoms): 11 s on 4 vCPUs (AMD EPYC).", "r²SCAN single point, 16 runs (16 atoms): from 22 s (196 k-points, light settings) to 1.8 min (196 k-points, spin-polarised, light settings) on 4 vCPUs (Intel Xeon), summing to 17 min.", "r²SCAN single point, 26 runs (spin-polarised): from 13 s (32 atoms, 98 k-points, light settings) to 2.5 min (32 atoms, 128 k-points, light settings) on 16 vCPUs, summing to 20 min.", "r²SCAN relaxation, 2 runs (spin-polarised): 33 s (16 atoms, 256 k-points, 5 steps) and 4.3 min (32 atoms, 676 k-points, 4 steps) on 16 vCPUs (Intel Xeon).", "r²SCAN single point, 2 runs (32 atoms, 100 k-points, spin-polarised, light settings): 4.7 to 5.2 min each on 16 vCPUs (Intel Xeon).", "r²SCAN single point with band energies (32 atoms, 676 k-points, bands at 96 k-points, spin-polarised): 1.7 min on 16 vCPUs (AMD EPYC).", "Together these used 11 vCPU-hours."]}}